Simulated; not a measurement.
{"formula": "Rh3CuB2", "space_group": "C2/m", "property": "relaxed structure and formation energy", "method": {"name": "r²SCAN", "program": "dft", "known_error": "On alloys and other crystals with few anions or none in our tests, it missed measured formation enthalpies by 0.05 eV per atom and volumes by 1.5% on average. Its competing phases and elements may have used any of our builds. Put on one zero, their energies agreed within 0.13 meV per atom in nine of ten, but about one magnetic run in fifty ended in another state."}, "notes": ["A learned potential took the relaxation's first steps, and DFT finished it. No distortion of lower symmetry was looked for, except any that an order of spins or orbitals brings, so the crystal may be unstable against one.", "The hull is built from a list of measured and predicted phases of these elements, in the same method. Most of those were relaxed by a learned potential and then loosely by DFT, which in a few left the potential's cell as it was.", "In our tests the cohesive energies of 22 transition metals missed by 0.4 eV per atom on average, and a compound carries its elements' errors in proportion.", "The states at the Fermi level are averaged over about 0.1 eV.", "A label such as Rh1 counts that element's sites, in the structure's order.", "The formation energy is relative to fcc Rh, fcc Cu and α-rhombohedral B.", "Our list of phases has no other structure of this formula, so none was compared."], "structure": {"cell": {"a": 10.657, "b": 2.824, "c": 8.889, "beta": 100.86}, "sites": [["Rh", "4i", 0.0089, 0, 0.1675], ["Rh", "4i", 0.1198, 0, 0.4679], ["Rh", "4i", 0.2905, 0, 0.2539], ["Cu", "4i", 0.3396, 0, 0.9743], ["B", "4i", 0.3484, 0, 0.7125], ["B", "4i", 0.4819, 0, 0.3507]], "relaxed_in": "r²SCAN", "before_relaxation": {"source": "a calculated one, made by putting other elements into a structure from the Materials Project or the Crystallography Open Database and relaxing it with the learned potential PET-OMat", "space_group": "C2/m", "cell": {"a": 10.752, "b": 2.838, "c": 8.935, "beta": 100.64}, "sites": [["Rh", "4i", 0.0084, 0, 0.17], ["Rh", "4i", 0.1191, 0, 0.4688], ["Rh", "4i", 0.2892, 0, 0.2556], ["Cu", "4i", 0.3409, 0, 0.9757], ["B", "4i", 0.3499, 0, 0.7146], ["B", "4i", 0.4799, 0, 0.3522]]}}, "values": {"formation_energy_eV_per_atom": -0.247, "energy_above_hull_meV_per_atom": 72, "cohesive_energy_eV_per_atom": 5.68, "band_gap_eV": 0.0, "states_at_fermi_level_per_eV_per_atom": 0.44, "unenhanced_sommerfeld_coefficient_mJ_per_K2_per_mol_of_atoms": 1.04, "density_g_per_cm3": 9.96, "volume_Å3_per_atom": 10.95, "magnetic_order": "none", "dimensions_of_bonding": 3, "is_polar": false, "nearest_neighbours_Å": {"B–B": 1.99, "Rh–B": 2.06, "Cu–B": 2.35}, "neighbours": {"Rh1": "4 B (2 at 2.20 and 2 at 2.21 Å), 4 Cu (2 at 2.64 and 2 at 2.65 Å) and 7 Rh (1 at 2.71, 2 at 2.82 and 4 at 2.95 Å)", "Rh2": "6 B (2 at 2.16, 2 at 2.21 and 2 at 2.54 Å) and 9 Rh at 2.71 to 3.07 Å [1 more B at 2.94 Å]", "Rh3": "3 B (1 at 2.06 and 2 at 2.11 Å), 3 Cu (1 at 2.63 and 2 at 2.64 Å) and 8 Rh at 2.82 to 2.95 Å", "Cu": "1 B at 2.35 Å, 4 Cu (2 at 2.49 and 2 at 2.82 Å) and 7 Rh (1 at 2.63, 4 at 2.64 and 2 at 2.65 Å)", "B1": "1 B at 1.99 Å, 6 Rh (2 at 2.11, 2 at 2.20 and 2 at 2.21 Å) and 1 Cu at 2.35 Å", "B2": "1 B at 1.99 Å and 7 Rh (5 at 2.06 to 2.21 and 2 at 2.54 Å)"}, "lowest_mixture_of_other_formulas": [{"formula": "Rh5B4", "space_group": "P6_3/mmc", "share_of_atoms": 0.5, "formation_energy_eV_per_atom": -0.413, "structure_is_from": "the Materials Project"}, {"formula": "Rh2CuB", "space_group": "Cmcm", "share_of_atoms": 0.444, "formation_energy_eV_per_atom": -0.254, "structure_is_from": "Alexandria"}, {"formula": "Cu", "share_of_atoms": 0.056}], "energy_above_that_mixture_meV_per_atom": 72}, "notes_on_the_results": {"notes": ["No lower state came from starting with parallel spins."]}, "run_times": {"relaxation_and_ground_state": ["The learned potential PET-MAD, first guess at the structure, which DFT may not use (12 atoms): 16 s on 4 vCPUs (AMD EPYC).", "r²SCAN single point, 2 runs (12 atoms): 22 s (300 k-points, light settings) and 32 s (80 k-points, spin-polarised) on 4 vCPUs (Intel Xeon).", "r²SCAN single point, 3 runs (12 atoms): from 7 s to 14 s (both of those: 300 k-points, spin-polarised, light settings) on 16 vCPUs, summing to 30 s.", "r²SCAN relaxation (12 atoms, 324 k-points, 6 steps): 9 s on 16 vCPUs (AMD EPYC).", "r²SCAN single point with band energies (12 atoms, 400 k-points, bands at 497 k-points): 34 s on 16 vCPUs (Intel Xeon).", "Together these used 24 vCPU-minutes."]}}